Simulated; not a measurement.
{"fragment": "Ru(CH2CHCH2)2(cod)", "formula": "RuC14H22", "covered_by": "CH2CHCH2*, 3 in the cell, or 1.9 a nm²", "abbreviations": {"cod": "1,5-cyclooctadiene, C8H12"}, "face": "Ru(0001)", "about": "Part of a network of reactions for the thermal atomic layer deposition of Ru on itself. The slab was cut from the crystal at rev-vdW-DF2's lattice (a = 2.711, c = 4.276 Å), and is 6.4 Å thick, with its lowest 50% of atoms held. In rev-vdW-DF2's tests of this slab with Cl, CO and an adatom, a finer k-mesh than the energies' moved an energy of adsorption by up to 0.01 eV (0.5%), a wider cell (where the site was the same) by 0.01 eV (0.6%), and more held layers by 0.07 eV (3.3%), where the percentages are of those energies' mean size.", "method": "Plane-wave PAW DFT in our DFT code. rev-vdW-DF2 made the structures and vibrations, from starts that learned potentials proposed, and r²SCAN+rVV10, optB88-vdW and RPBE are single points on those structures. optB88-vdW is close kin to rev-vdW-DF2, so their agreement shows little. RPBE has no dispersion, so it binds large fragments too weakly, to the slab and to each other. A star marks what is adsorbed. Energies are electronic, with no zero-point energy unless they say so. PET-MAD ran with D3 dispersion. The slab is Ru100, with its lowest 50 atoms held, in a cell of 1.59 nm² by 30 Å, with a dipole correction. Its k-mesh is 2×2 shifted for structures and 3×3 shifted for energies, which are extrapolated from a Gaussian smearing of 0.2 eV. Each energy had a search for lower electronic states. rev-vdW-DF2's also tested for a magnet, and the other methods have spin only where it found one. In a bond or a structure the slab's atoms are marked (s) and the layer's (l), and z is from the slab's highest atom under the layer alone. Atoms count as bonded within 1.22 times the sum of their covalent radii plus 0.1 Å, and hollows of different stacking aren't told apart. Wavenumbers are with the slab held still, so by the reduced mass the stretch of a bond to one of its atoms is too low, by up to about half where that atom is much the lighter. The layer is held still too, so the stretch of a heavy atom's bond to one of its light atoms can be several times too low. The layer's copies are spectators, and whatever the equation names is added to them. Every structure has that same count, which stay whole on the slab but are arranged anew, and its energy is taken against the layer alone, as its own search arranged it, which needn't be the lowest way. What is added can squeeze the spectators into the rest of a small cell, which can cost more than on a wide face at this coverage. Only a metal atom that is added, bare or in a complex, may bond to spectators, and not if one of its ligands is their like. Any other bond to one counts as another species, and so as another step. Whether such a layer would form, or last at a process's temperature, isn't tested here.", "the_layer_alone_in_rev-vdW-DF2": {"copies_by_their_bonds": {"C to 1 Ru (×2); C to 2 Ru": 3}}, "known_errors": ["Against 9 binding energies of H, O and small molecules on Ru, Rh and Ir, derived from measurements, the mean absolute error was 0.33 eV (29% of the mean size) in rev-vdW-DF2, 0.49 (43%) in r²SCAN+rVV10, 0.33 (29%) in optB88-vdW and 0.29 (25%) in RPBE. In rev-vdW-DF2, all of them were too strong. RPBE's error is mostly that of NH₃ and two alkanes, which it binds too weakly or not at all. In rev-vdW-DF2, 7 differences between them of over 0.2 eV (0.61 on average) were 25% off, and 100% had the right sign. So rev-vdW-DF2 missed our pass mark (0.2 eV and 25%, with differences under 50% off and 85% right in sign). Trends between faces are barely tested. No measured case had a halogen, a precursor or a large ligand, or was on Mo or a compound.", "In all 26 whole reactions that were checked against tabulated enthalpies (of metal halides, carbonyls and RuO₄), all four methods put the way from the gaseous precursor to the film too far uphill, by a mean 1.6 to 1.9 eV a molecule (47% to 57% of the mean size). Their spread doesn't show this error, and how it's shared among the steps is unknown.", "That check is of clean faces. Among spectators only two values were checked, water's binding among O on Ru and CO's barrier to burning among O on Rh (with 0.44 of a layer, against the measured 0.5), and the mean absolute error was 0.18 eV (20% of the mean size) in rev-vdW-DF2, 0.33 (37%) in r²SCAN+rVV10, 0.18 (21%) in optB88-vdW and 0.27 (30%) in RPBE. These are too few for a pass.", "A lower arrangement may exist. A fragment that is no step's reactant has seldom had such a start.", "Of 161 random states and tops on covered faces, a search twice as long from another seed found one lower by over 0.1 eV for 29 (18%), by 1.12 eV at most, and only a higher one for 25. It found one for 1 of the 2 that had none.", "In 14 random cases with no spin in the narrower cells, VASP's r²SCAN+rVV10 gave the saddles' heights over their two ends within 0.008 eV of this program's on average (1.0% of their mean size), and 0.04 eV at worst."], "search": "The learned potential PET-MAD relaxed 56 starts, and then 32 changes to the lowest. The starts brought the free molecule down onto the layer or into a hole in it, or took its poses from the clean face, so a lower form may lie behind a barrier. Some were set aside, as it broke up (3 starts). Another learned potential relaxed the lowest again. DFT relaxed 5 of the proposed structures.", "reaction": "Ru(CH2CHCH2)2(cod)(g) → Ru(CH2CHCH2)2(cod)*", "its_energy_eV": {"covered": {"rev-vdW-DF2": -1.28, "r²SCAN+rVV10": -1.61, "optB88-vdW": -1.36, "RPBE": 0.72, "range": "2.33 eV, 188% of their mean size (0.33 eV without RPBE)", "signs": "differ, but only by RPBE's"}, "clean": {"rev-vdW-DF2": -1.47, "r²SCAN+rVV10": -1.88, "optB88-vdW": -1.45, "RPBE": 0.48}}, "rise_from_the_clean_face_eV": {"rev-vdW-DF2": 0.19, "r²SCAN+rVV10": 0.27, "optB88-vdW": 0.09, "RPBE": 0.24, "range": "0.18 eV, 91% of their mean size (0.18 eV without RPBE)", "signs": "agree"}, "in_rev-vdW-DF2": {"bonded": "C to 1 Ru; C to 3 Ru; H to 1 Ru (×2)", "bonded_on_the_clean_face": "C to 2 Ru; H to 1 Ru; C to 1 Ru", "bonds_to_the_slab_Å": {"C13–Ru(s)": [2.31], "C15–Ru(s)": [2.27, 2.33, 2.34], "H16–Ru(s)": [1.99], "H17–Ru(s)": [1.99]}, "own_bonds_Å": {"Ru1–C2": 2.19, "Ru1–C5": 2.16, "C2–C5": 1.42, "Ru1–C7": 2.22, "C5–C7": 1.41, "Ru1–C10": 2.15, "Ru1–C13": 2.32, "C10–C13": 1.45, "C13–C15": 1.47, "C15–H16": 1.15, "C15–H17": 1.14, "Ru1–C18": 2.23, "Ru1–C20": 2.23, "C18–C20": 1.41, "C20–C22": 1.51, "C22–C25": 1.54, "Ru1–C28": 2.23, "C25–C28": 1.52, "Ru1–C30": 2.21, "C28–C30": 1.41, "C30–C32": 1.51, "C18–C35": 1.52, "C32–C35": 1.54}, "bader_charge_e": -0.23, "bader_charges_e": {"Ru1": 0.74, "C2": -0.1, "C5": -0.07, "C7": -0.13, "C10": -0.12, "C13": -0.15, "C15": -0.31, "C18": -0.1, "C20": -0.11, "C22": 0.04, "C25": 0.03, "C28": -0.14, "C30": -0.08, "C32": 0.06, "C35": 0.05}, "work_function_eV": {"the_layer_alone": 4.36, "with_it": 3.81}, "wavenumbers_cm-1": "26 37 45 62 80 91 144 159 190 203 210 220 246 265 280 286 293 315 326 341 375 378 384 401 427 441 474 488 506 563 579 683 687 719 769 772 776 782 797 817 826 851 856 857 875 900 909 911 932 950 956 969 971 981 987 998 1006 1024 1060 1081 1100 1115 1139 1161 1173 1178 1190 1197 1202 1206 1213 1229 1274 1285 1303 1317 1339 1351 1353 1389 1408 1420 1422 1428 1453 1458 1462 1466 1482 2422 2512 2804 2817 2877 2896 2922 2944 2949 2955 2958 2985 3001 3014 3023 3024 3025 3033 3034 3055 3092 3103", "to_the_nearest_spectators_Å": ["H27–H(l) 2.27", "H8–H(l) 2.54", "H24–H(l) 2.59"], "structure_Å": "Ru1 0.00 0.00 4.28; C2 -1.07 -0.77 6.03; H3 -0.48 -0.56 6.93; H4 -2.13 -0.51 6.12; C5 -0.72 -1.84 5.17; H6 -1.50 -2.34 4.59; C7 0.65 -2.05 4.85; H8 0.89 -2.75 4.05; H9 1.42 -1.95 5.62; C10 -1.74 -0.20 3.03; H11 -2.04 0.77 2.60; H12 -2.59 -0.76 3.42; C13 -0.75 -0.98 2.32; H14 -0.68 -2.05 2.52; C15 0.42 -0.36 1.67; H16 1.42 -0.89 1.91; H17 0.53 0.76 1.89; C18 1.53 0.65 5.75; H19 1.71 -0.19 6.44; C20 2.14 0.57 4.48; H21 2.76 -0.32 4.27; C22 2.46 1.78 3.64; H23 3.39 2.27 4.00; H24 2.70 1.44 2.61; C25 1.31 2.79 3.56; H26 1.42 3.59 4.31; H27 1.35 3.29 2.57; C28 -0.06 2.14 3.67; H29 -0.67 2.24 2.76; C30 -0.78 1.98 4.88; H31 -1.87 1.94 4.81; C32 -0.25 2.40 6.23; H33 -0.35 3.49 6.35; H34 -0.89 1.95 7.01; C35 1.21 1.96 6.46; H36 1.90 2.75 6.12; H37 1.39 1.84 7.54; Ru(s) -0.92 -1.12 0.02; Ru(s) 0.46 1.23 -0.04; Ru(s) 1.82 -1.13 -0.03; H(l) 2.43 5.30 2.55; H(l) 2.48 -4.12 2.61; H(l) 5.19 0.73 2.64"}, "doubts": ["Some of these results are doubtful; see the notes after them."], "notes_on_the_results": {"doubts": ["On PET-MAD 13 of 112 starts of Ru(CH2CHCH2)2(cod)* on the clean face broke up, so it may split as it lands. Its state is only the lowest that stayed whole."]}, "run_times": ["a search for a fragment's layers with the learned potential PET-MAD (212 atoms): 12,002 s on 16 vCPUs (Intel Xeon).", "anneals by molecular dynamics, and relaxations with a learned potential, and not DFT (124 atoms): 135 s on one shared H100.", "relaxations with a learned potential, and not DFT, 2 runs (124 to 161 atoms): 1 to 2 s each on one shared H100.", "rev-vdW-DF2 relaxation of a slab in our DFT code, 9 runs (124 to 161 atoms): 267 to 1,469 s each on 16 vCPUs (AMD EPYC, Intel Xeon).", "rev-vdW-DF2 single point on a slab in our DFT code, with a search for lower electronic states, 2 runs (124 atoms): 65 to 846 s each on 16 vCPUs (AMD EPYC).", "a search for a fragment's poses with the learned potential PET-MAD (137 atoms): 1,658 s on 16 vCPUs (Intel Xeon).", "a search for a fragment's poses among spectators with the learned potential PET-MAD (161 atoms): 582 s on 16 vCPUs (AMD EPYC).", "a run of our DFT code that needed more memory, 2 runs (124 to 161 atoms): 445 to 530 s each on 16 vCPUs (AMD EPYC, Intel Xeon).", "rev-vdW-DF2 single point on a slab in our DFT code, with a search for lower electronic states, 2 runs (124 to 161 atoms): 417 to 528 s each on 32 vCPUs (AMD EPYC).", "r²SCAN+rVV10 single point on a slab in our DFT code, with a search for lower electronic states, 2 runs (124 to 161 atoms): 449 to 777 s each on 16 vCPUs (AMD EPYC, Intel Xeon).", "optB88-vdW single point on a slab in our DFT code, with a search for lower electronic states, 2 runs (124 to 161 atoms): 169 to 410 s each on 16 vCPUs (AMD EPYC, Intel Xeon).", "RPBE single point on a slab in our DFT code, with a search for lower electronic states, 2 runs (124 to 161 atoms): 121 to 171 s each on 16 vCPUs (Intel Xeon).", "rev-vdW-DF2 force constants of an adsorbate by finite differences in our DFT code, 7 runs (161 atoms): 1,356 to 2,972 s each on 16 vCPUs (AMD EPYC, Intel Xeon)."]}